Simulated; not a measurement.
{"property": "adsorption energy", "adsorbate": "SiCl4", "adsorbate_name": "silicon tetrachloride", "adsorbate_formula": "Cl4Si", "surface": "bare CoSi₂(111), ending in a Si–Co–Si trilayer", "series": ["Adsorption of the chlorosilanes on bare CoSi₂(111), ending in a Si–Co–Si trilayer, changing the number of Cl", "Adsorption of the methylchlorosilanes on bare CoSi₂(111), ending in a Si–Co–Si trilayer, changing the number of Cl", "Adsorption of the compounds SiX4 on bare CoSi₂(111), ending in a Si–Co–Si trilayer, changing the ligands", "Adsorption of the compounds MCl4 on bare CoSi₂(111), ending in a Si–Co–Si trilayer, changing the central atom M", "Adsorption of SiCl4 on bare silicides and aluminides, changing the compound"], "definition": "The energy of the slab with one adsorbate, less those of the relaxed clean slab and the free adsorbate, so that a negative one means binding. It has no zero-point, thermal or spin–orbit term.", "method": "Plane-wave PAW DFT, with a dipole correction and Gaussian smearing of 0.2 eV, extrapolated to none. r²SCAN+rVV10 relaxed the slabs at a cutoff of 570 eV with a shifted 3×3 mesh. rev-vdW-DF2 and vdW-DF2 each relaxed the lowest structure and its references again, with no search of its own (so a looser form may be lower in it) and with the slab scaled to its own lattice, at 510 eV (570 for vdW-DF2). The free adsorbate is in a box, at Γ with 0.01 eV of smearing. The DFT code's cutoffs are the middle of a smooth edge, and its single points have its search for lower electronic states. The slab's runs have no spin.", "slab": "The slab was cut from the bulk crystal, with 3 Si–Co–Si trilayers. The lowest is held at the bulk's places. Its cell has 54 Si and 27 Co, and one adsorbate on one side, which is 0.91 per nm².", "search": "The learned potential PET-MAD with D3 and another learned potential proposed poses from 208 starts and 48 further moves. DFT took a few steps in 13 trials, and went on to relax 4. The search was for the whole molecule, and didn't look for its reactions, whose products may lie much lower. Starts were put in contact, so a barrier may lie between the gas and a structure here.", "known_errors": "This sort of face wasn't checked against measurements. On others r²SCAN+rVV10 mostly bound small adsorbates too strongly, with mean errors of 23% for atoms, radicals and CO on bare metals, 31% for other molecules there and 41% on bare conducting compounds. Against the RPA on its own structures, on Cu, Ru, Mo and TiN, r²SCAN+rVV10 bound molecules more strongly by 0.42 eV on average (44%, in 38 cases), and atoms and radicals by 0.45 eV (12%, in 17). rev-vdW-DF2 did so by 21% and 13%. In 70 random cases, two searches that were at least as thorough as this one differed by over 0.05 eV in five (by up to 1.2 eV, or about 50%), and in a sixth only one of them found a minimum with the molecule whole. So a lower structure is missed in a few per cent or more. In 25 cases, 1.3 to 2 times the area moved the energy by 0.02 eV on average (1%), and 0.19 at most. On ten metallic faces two more held layers moved CO's and O's energies by 0.06 eV on average (2%), and by 0.13 at most.", "adsorption_energy_eV": {"r²SCAN+rVV10": -0.41, "rev-vdW-DF2": -0.38, "vdW-DF2": -0.38}, "agreement": "The 3 functionals agree on the sign. They span 0.03 eV, or 7% of r²SCAN+rVV10's value.", "lower_product_from_another_start": {"about": "So in r²SCAN+rVV10 the whole adsorbate is at best metastable. The barrier to this wasn't calculated and may be high, and other products may lie lower.", "binding": "It is split into Cl2Si (bonded to the surface's Co) and 2 × Cl (bonded to the surface's Co and Si). Within the adsorbate 2 Si–Cl bonds opened.", "energy_from_the_same_zero_eV": {"r²SCAN+rVV10": -1.46, "rev-vdW-DF2": -1.19, "vdW-DF2": null}, "why_null": {"vdW-DF2": "It didn't keep this form in that functional. It is split into Cl3Si (bonded to the surface's Co) and Cl (bonded to the surface's Co and Si). Within the adsorbate 1 Si–Cl bond opened."}}, "in_r²SCAN+rVV10": {"geometry": {"about": "A bond here is a distance within 0.4 Å of the sum of two covalent radii, or 0.3 Å with H.", "binding": "No atom of it is within bonding distance of the surface, and it has no ordinary hydrogen bond.", "pair_that_comes_nearest_to_a_bond_ang": {"adsorbate Cl to surface Si": 3.87}, "height_of_its_lowest_Cl_over_the_outermost_Si_ang": 3.29, "its_most_changed_bonds_free_and_adsorbed_ang": {"Si–Cl": [[2.022, 2.024], [2.022, 2.024], [2.022, 2.024], [2.022, 2.021]]}, "largest_move_in_the_slab_but_for_H_ang": {"Co": 0.03}, "shortest_distance_to_its_periodic_images_ang": 7.95}, "parts_of_the_energy_eV": {"straining_the_slab": 0.0, "straining_the_adsorbate": 0.0, "joining_the_two_in_those_shapes": -0.41}, "rVV10's_term_within_the_whole_eV": -0.31, "bader_charges_e": {"net_on_the_adsorbate's_atoms": -0.04}, "dipole_of_the_free_adsorbate_debye": 0.0, "work_function_clean_and_covered_eV": [5.33, 5.22], "vibrations": {"about": "Harmonic and unscaled. The slab is fixed. Modes against the surface are rough, and those under 100 cm⁻¹ aren't listed.", "free_per_cm": [614, 611, 611, 416, 218, 218, 218, 145, 145], "adsorbed_per_cm": [615, 601, 601, 414, 217, 217, 215, 146, 146], "change_of_zero_point_energy_on_adsorption_eV": 0.01}, "other_relaxed_structures": [{"binding": "Its Si is bonded to 1 Si of the surface; 3 of its Cl are each bonded to 1 Co of the surface.", "closest_bonds": ["adsorbate Si (which had bonds to 4 Cl) to surface Si, 2.33 Å", "adsorbate Cl (which had bonds to 1 Si) to surface Co, 2.47 Å"], "energy_from_the_same_zero_eV": 0.2}], "structure": {"about": "In Å, from the slab's nearest atom, with z along the outward normal.", "cell_ang": [[11.259, 0.0, 0.0], [-5.629, 9.75, 0.0], [0.0, 0.0, 29.0]], "adsorbate": ["Si -1.84 1.09 3.99", "Cl -1.83 -0.82 3.31", "Cl -0.21 2.06 3.31", "Cl -3.51 2.02 3.32", "Cl -1.83 1.08 6.01"], "nearest_atoms_of_the_slab": ["Si 0.00 0.00 0.00", "Si -1.88 3.25 0.00", "Si -3.75 0.00 0.00", "Si 1.88 3.25 0.02", "Si -1.88 -3.25 0.02", "Si -5.63 3.25 0.02", "Co -1.87 1.08 -0.67", "Co 0.01 4.33 -0.64", "Co 0.01 -2.17 -0.64", "Co 1.88 1.08 -0.64"]}}, "as_the_other_functionals_relaxed_it": {"rev-vdW-DF2": {"lattice_longer_by_percent": 0.8, "distance_from_its_Cl_to_Si_ang": 3.88}, "vdW-DF2": {"lattice_longer_by_percent": 3.1, "distance_from_its_Cl_to_Si_ang": 4.03}}, "orbital_levels_from_the_vacuum_eV": {"about": "An empty level within 1.2 eV of the vacuum is left out.", "r²SCAN+rVV10": {"free_adsorbate": {"highest_filled": -8.47, "lowest_empty": -1.39}}}, "runs_below": "They are those on the slab with its adsorbate, and any that ran out of memory. The references' had like inputs, and are left out with their warnings. The first steps were stopped after six on purpose, which the DFT code can call a failure.", "run_times": ["relaxations with a learned potential, and not DFT (86 atoms): 17 s on one shared H100.", "search for poses with the learned potential PET-MAD-S 1.6.0 and D3 (86 atoms): 660 s on 16 vCPUs (AMD EPYC).", "r²SCAN+rVV10 first steps from several poses in the DFT code, 4 runs (86 atoms): 522 to 959 s each on 8 vCPUs (AMD EPYC).", "r²SCAN+rVV10 relaxation, 3 runs (86 atoms): 97 to 174 s each on 8 vCPUs (AMD EPYC).", "r²SCAN+rVV10 forces at displaced structures, for vibrations, in the DFT code (86 atoms): 8,074 s on 8 vCPUs (Intel Xeon).", "r²SCAN+rVV10 single point, 4 runs (86 atoms): 235 to 315 s each on 8 vCPUs (AMD EPYC).", "rev-vdW-DF2 relaxation, 2 runs (86 atoms): 230 to 254 s each on 8 vCPUs (AMD EPYC, Intel Xeon).", "rev-vdW-DF2 single point, 2 runs (86 atoms): 69 to 74 s each on 8 vCPUs (AMD EPYC).", "vdW-DF2 relaxation, 2 runs (86 atoms): 933 to 1,008 s each on 8 vCPUs (Intel Xeon).", "vdW-DF2 single point, 2 runs (86 atoms): 121 to 133 s each on 8 vCPUs (Intel Xeon)."]}